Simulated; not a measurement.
{"material": "amorphous SiO₂/largely crystalline HfO₂ with an oxide layer of 75% Sn and 25% Mg", "family": "dipole layers between amorphous silica and largely crystalline hafnia", "design": {"dopant": "Sn", "codopant": "Mg", "share": 25}, "added_cations_1e14_per_cm2": {"Mg": 1.81, "Sn": 5.44}, "method": "Learned potentials made this structure. NEP89 quenched the two films, and PET-MAD relaxed them, and then, with every mass set to 25 u, melted the middle of the stack at 5000 K, held it at 3200 K for 4.5 ps, cooled it to 1400 K in 9 ps and then to 100 K, and relaxed it. r²SCAN at 500 eV (PAW, Γ point, dipole correction) then relaxed it for up to 12 steps, towards 0.12 eV/Å. Atoms tagged 0 stayed where the potentials put them, and those tagged 2 moved as one body. The undoped stacks' and crystalline oxides' values were calculated beforehand in the DFT code, with the same PAW files. A threshold shift is the vacuum step of a blank, which is the same stack with a layer of HfO₂, less this stack's.", "check_against_measurements": "This method missed its check: for six elements, differences between mean shifts were 0.32 V off, where 0.25 was allowed and predicting no change gives 0.44. That supports a large change's direction, and not its size. The other quantities are unchecked. No measured shift was compared for Sn.", "limits": "There is no silicon channel, gate metal or fixed charge, and the layer was put at the interface by hand. The potentials have no explicit long-range electrostatics. PET-MAD's energies favour large dipoles more than r²SCAN's do, so it probably exaggerates differences between layers. The slab's free faces can set its gap. The melt's height is fixed by an assumed volume for each oxide, which the added thickness mostly repeats.", "note": "This is one small glass. Its step scatters from glass to glass by 0.6 to 1.2 V, depending on the layer, so only the mean of many is a prediction. A state's shares are as the DFT code divides it among the atoms, and another division would give other shares.", "zero_of_the_shifts": "The blank only adds HfO₂ to HfO₂, which should shift nothing, yet its vacuum step lies 0.26 ± 0.05 V from that of the stack with no layer, for an unknown cause. So the zero of these shifts is unsure by about that much, and those from the blank were mostly more negative than the measured ones. This layer's mean shift is negative from the blank and positive from the stack with no layer, so the calculation doesn't show which way it moves a threshold.", "threshold_shift_of_all_cells_V": {"mean": -0.098, "standard_error": 0.077, "cells": 116, "mean_from_the_stack_with_no_layer": 0.179}, "r2SCAN": {"vacuum_step_hafnia_less_silica_eV": -2.353, "slab_gap_eV": 2.878, "highest_filled_state_shares": {"O": 0.95, "Si": 0.04, "Hf": 0.0, "Mg": 0.02, "Sn": 0.0}, "lowest_empty_state_shares": {"O": 0.59, "Si": 0.02, "Hf": 0.09, "Mg": 0.01, "Sn": 0.29}, "threshold_shift_V": 1.263, "largest_force_left_eV_per_angstrom": 0.429, "dopants": {"Mg": {"effective_coordination_number": 4.09, "oxygen_bond_angstrom": 2.015, "share_of_its_oxygens_on_Si": 0.75, "share_of_its_oxygens_on_Hf": 0.38}, "Sn": {"effective_coordination_number": 5.09, "oxygen_bond_angstrom": 2.04, "share_of_its_oxygens_on_Si": 0.24, "share_of_its_oxygens_on_Hf": 0.76}}, "Si_O_Si_bridges": 42, "oxygens_on_one_Si": 12, "O_O_bonds": 0}, "structure_from_the_learned_potentials": {"cell_angstrom": [10.5, 10.5, 29.0], "elements": "O O O Si O O Si Si O O O O O O Si O O Si Si O O O Si O O Si Si Si Si O O O Si Si O O O O O O O O O Si O Si O O O O O O Si Si Si O Si O Si O Si O O Si O Si Si O O O O O O O Hf Hf O O O Hf O O O Hf O Hf Hf O O O O Hf O Hf O O Hf O Hf O Hf O O Hf O Hf O O O O O O Hf O O O O Hf Hf Hf O O O O O Hf O Hf O O O Hf Hf Hf O O Hf O Hf O O O O O O O O O Mg O Sn O Sn Sn O Mg O Sn O Sn Sn O O O O O", "tags": "0101010001001100011110011111000000101000011100110011001110000000111100112121111221111222211111112111122221221222211122112221111212112112212211211111111111111111111111", "positions_angstrom": [[1.491, 1.993, 8.76], [2.265, 4.21, 10.156], [9.067, 2.102, 5.254], [6.123, 9.426, 10.747], [9.126, 8.83, 7.412], [0.219, 5.446, 12.322], [10.117, 4.784, 8.136], [3.852, 3.66, 6.423], [1.049, 8.034, 7.479], [5.16, 8.34, 10.078], [8.272, 7.332, 5.412], [5.706, 0.946, 7.981], [7.571, 2.023, 9.808], [0.138, 10.294, 8.466], [5.2, 6.271, 7.038], [8.322, 10.027, 5.217], [3.523, 3.583, 7.983], [0.724, 0.789, 9.563], [1.784, 1.818, 13.487], [6.756, 2.533, 14.973], [6.684, 7.139, 13.641], [2.605, 4.09, 5.511], [10.39, 8.672, 8.414], [0.237, 1.47, 13.655], [8.328, 6.269, 11.596], [8.675, 2.11, 11.024], [2.57, 2.945, 16.103], [9.461, 5.144, 11.266], [1.323, 4.971, 5.886], [8.034, 4.657, 5.608], [4.728, 7.453, 6.032], [4.507, 6.543, 8.485], [7.152, 0.854, 8.732], [3.943, 8.838, 6.328], [2.634, 7.748, 10.1], [4.949, 4.838, 6.334], [9.984, 5.023, 9.727], [9.481, 3.463, 7.432], [6.614, 1.457, 5.536], [8.233, 0.871, 7.513], [0.058, 4.29, 5.146], [7.102, 10.011, 9.598], [2.67, 0.88, 12.5], [3.933, 7.898, 9.148], [1.112, 4.947, 7.514], [1.286, 8.006, 5.866], [10.076, 1.489, 10.485], [3.739, 2.049, 10.325], [4.82, 10.1, 5.901], [6.773, 6.34, 7.299], [8.883, 3.652, 11.548], [7.175, 8.714, 11.733], [9.26, 3.594, 5.815], [5.319, 1.043, 6.391], [2.76, 2.979, 9.31], [1.356, 8.238, 12.304], [4.079, 1.265, 11.715], [9.29, 6.03, 7.497], [9.034, 8.709, 5.787], [0.013, 8.662, 5.138], [8.076, 6.075, 6.415], [2.578, 8.879, 5.478], [1.52, 6.485, 5.389], [8.101, 0.973, 5.89], [8.129, 1.346, 12.348], [1.407, 8.612, 10.759], [7.876, 7.516, 12.577], [1.6, 10.21, 10.465], [3.565, 8.89, 7.907], [4.25, 2.17, 5.995], [5.084, 0.007, 11.396], [2.556, 2.322, 17.625], [6.889, 5.338, 23.156], [7.778, 4.941, 16.991], [4.177, 5.575, 23.256], [1.326, 6.808, 18.475], [2.696, 5.444, 17.763], [8.088, 7.077, 18.916], [2.573, 1.658, 15.018], [4.293, 1.672, 23.295], [8.201, 0.223, 23.298], [10.21, 5.997, 15.201], [7.658, 3.92, 20.09], [8.255, 1.619, 18.944], [2.708, 1.11, 19.863], [6.958, 7.265, 22.469], [1.394, 3.531, 21.686], [5.255, 7.288, 23.688], [10.474, 3.455, 23.275], [1.192, 3.787, 15.904], [5.156, 7.088, 15.954], [9.752, 4.568, 16.399], [7.584, 8.246, 16.359], [9.529, 9.404, 16.407], [8.225, 1.26, 20.904], [10.398, 8.183, 17.833], [9.551, 9.045, 23.091], [2.589, 6.794, 20.093], [3.878, 5.11, 19.436], [4.803, 1.752, 16.603], [6.035, 3.472, 16.618], [8.017, 8.023, 23.862], [8.304, 6.148, 21.324], [9.167, 5.075, 22.849], [5.684, 1.922, 21.862], [1.035, 1.284, 18.746], [2.707, 2.082, 22.213], [4.887, 5.362, 21.441], [0.685, 8.916, 15.22], [2.322, 4.988, 22.692], [2.971, 10.464, 23.455], [8.476, 8.979, 21.38], [6.379, 3.844, 21.707], [10.448, 5.321, 18.19], [3.314, 9.34, 21.125], [2.265, 4.123, 20.035], [10.25, 6.735, 23.335], [4.166, 8.902, 22.925], [4.352, 1.567, 18.721], [6.648, 6.701, 17.536], [4.624, 3.622, 23.77], [5.485, 10.483, 23.415], [8.012, 3.262, 22.754], [6.72, 2.31, 18.024], [9.268, 3.516, 14.773], [9.003, 5.386, 19.644], [4.763, 3.273, 19.633], [9.378, 1.767, 22.632], [9.166, 8.035, 13.419], [0.199, 0.317, 23.242], [5.316, 5.098, 17.702], [3.4, 6.047, 15.959], [6.821, 0.082, 21.789], [2.5, 9.606, 16.303], [9.897, 2.504, 18.365], [2.87, 7.315, 23.151], [1.68, 0.186, 21.722], [5.224, 7.306, 18.937], [1.286, 6.792, 21.944], [5.791, 8.736, 21.522], [0.326, 1.852, 21.105], [10.372, 4.891, 21.202], [0.828, 8.761, 22.058], [5.662, 0.21, 19.739], [8.925, 0.616, 15.782], [6.695, 10.33, 14.339], [4.217, 9.757, 15.104], [2.471, 7.726, 16.902], [0.442, 4.27, 13.979], [1.949, 3.394, 13.124], [4.531, 9.015, 19.582], [8.665, 10.195, 18.376], [6.101, 8.55, 14.907], [9.507, 8.77, 19.585], [0.035, 8.119, 9.929], [2.081, 4.827, 11.844], [4.844, 2.053, 12.937], [0.516, 7.378, 13.873], [0.926, 0.098, 17.149], [8.711, 1.708, 14.184], [5.211, 1.122, 14.656], [3.669, 9.944, 17.988], [0.028, 7.116, 20.158], [2.277, 6.334, 14.345], [3.843, 3.984, 15.762], [0.5, 10.146, 19.911]]}, "structure_after_r2SCAN": {"cell_angstrom": [10.5, 10.5, 29.0], "elements": "O O O Si O O Si Si O O O O O O Si O O Si Si O O O Si O O Si Si Si Si O O O Si Si O O O O O O O O O Si O Si O O O O O O Si Si Si O Si O Si O Si O O Si O Si Si O O O O O O O Hf Hf O O O Hf O O O Hf O Hf Hf O O O O Hf O Hf O O Hf O Hf O Hf O O Hf O Hf O O O O O O Hf O O O O Hf Hf Hf O O O O O Hf O Hf O O O Hf Hf Hf O O Hf O Hf O O O O O O O O O Mg O Sn O Sn Sn O Mg O Sn O Sn Sn O O O O O", "tags": "0101010001001100011110011111000000101000011100110011001110000000111100112121111221111222211111112111122221221222211122112221111212112112212211211111111111111111111111", "positions_angstrom": [[1.491, 1.993, 8.76], [2.366, 4.151, 10.282], [9.067, 2.102, 5.254], [6.221, 9.37, 10.708], [9.126, 8.83, 7.412], [0.248, 5.247, 12.299], [10.117, 4.784, 8.136], [3.852, 3.66, 6.423], [1.049, 8.034, 7.479], [5.239, 8.303, 10.04], [8.272, 7.332, 5.412], [5.706, 0.946, 7.981], [7.55, 2.08, 9.76], [0.152, 10.29, 8.404], [5.2, 6.271, 7.038], [8.322, 10.027, 5.217], [3.523, 3.583, 7.983], [0.718, 0.768, 9.513], [1.71, 1.413, 13.261], [6.573, 2.215, 14.77], [6.526, 6.973, 13.354], [2.605, 4.09, 5.511], [10.39, 8.672, 8.414], [0.108, 1.24, 13.386], [8.405, 6.18, 11.586], [8.649, 2.025, 10.964], [2.397, 2.565, 15.812], [9.498, 5.042, 11.239], [1.323, 4.971, 5.886], [8.034, 4.657, 5.608], [4.728, 7.453, 6.032], [4.507, 6.543, 8.485], [7.152, 0.854, 8.732], [3.943, 8.838, 6.328], [2.678, 7.778, 10.111], [4.949, 4.838, 6.334], [9.972, 4.922, 9.723], [9.481, 3.463, 7.432], [6.614, 1.457, 5.536], [8.233, 0.871, 7.513], [0.058, 4.29, 5.146], [7.188, 10.012, 9.59], [2.726, 0.521, 12.354], [3.96, 7.904, 9.142], [1.112, 4.947, 7.514], [1.286, 8.006, 5.866], [10.044, 1.446, 10.417], [3.732, 1.91, 10.205], [4.82, 10.1, 5.901], [6.773, 6.34, 7.299], [9.014, 3.516, 11.645], [7.321, 8.657, 11.665], [9.26, 3.594, 5.815], [5.319, 1.043, 6.391], [2.768, 2.974, 9.311], [1.216, 8.066, 12.223], [4.063, 1.122, 11.57], [9.29, 6.03, 7.497], [9.034, 8.709, 5.787], [0.013, 8.662, 5.138], [8.076, 6.075, 6.415], [2.578, 8.879, 5.478], [1.52, 6.485, 5.389], [8.101, 0.973, 5.89], [7.998, 1.183, 12.17], [1.377, 8.546, 10.72], [7.858, 7.404, 12.538], [1.51, 10.149, 10.437], [3.565, 8.89, 7.907], [4.25, 2.17, 5.995], [5.178, -0.058, 11.354], [2.441, 1.994, 17.342], [6.702, 4.912, 22.766], [7.635, 4.539, 16.82], [3.99, 5.149, 22.866], [1.139, 6.403, 18.075], [2.476, 4.987, 17.402], [7.926, 6.717, 18.54], [2.476, 1.228, 14.783], [4.106, 1.246, 22.905], [8.014, -0.203, 22.908], [10.139, 5.713, 15.063], [7.453, 3.541, 19.732], [8.181, 1.089, 18.561], [2.585, 0.637, 19.508], [6.771, 6.839, 22.08], [1.207, 3.105, 21.297], [5.068, 6.862, 23.299], [10.287, 3.029, 22.885], [0.975, 3.292, 15.566], [5.011, 6.809, 15.636], [9.697, 4.138, 16.072], [7.359, 7.855, 16.005], [9.324, 8.692, 15.769], [8.053, 0.839, 20.532], [10.209, 7.782, 17.361], [9.364, 8.619, 22.701], [2.385, 6.315, 19.717], [3.658, 4.671, 19.058], [4.68, 1.342, 16.359], [5.928, 3.088, 16.452], [7.83, 7.597, 23.472], [8.117, 5.722, 20.935], [8.98, 4.648, 22.46], [5.497, 1.495, 21.472], [0.924, 0.927, 18.384], [2.52, 1.655, 21.824], [4.7, 4.936, 21.051], [0.726, 8.48, 14.904], [2.135, 4.561, 22.303], [2.784, 10.038, 23.065], [8.289, 8.552, 20.991], [6.192, 3.417, 21.318], [10.303, 4.885, 17.876], [3.122, 8.875, 20.736], [2.126, 3.617, 19.65], [10.063, 6.308, 22.946], [3.979, 8.476, 22.535], [4.209, 1.102, 18.386], [6.49, 6.331, 17.18], [4.437, 3.196, 23.38], [5.298, 10.056, 23.026], [7.825, 2.836, 22.364], [6.657, 1.82, 17.702], [8.978, 3.067, 14.558], [8.786, 4.981, 19.237], [4.681, 2.9, 19.11], [9.191, 1.341, 22.242], [9.058, 7.804, 13.608], [0.012, -0.109, 22.853], [5.049, 4.803, 17.177], [3.372, 5.622, 15.702], [6.634, -0.344, 21.4], [2.396, 9.19, 15.973], [9.754, 2.072, 17.938], [2.683, 6.889, 22.761], [1.493, -0.241, 21.332], [5.08, 6.861, 18.613], [1.099, 6.366, 21.554], [5.604, 8.31, 21.132], [0.149, 1.439, 20.71], [10.206, 4.495, 20.809], [0.641, 8.335, 21.668], [5.521, -0.232, 19.415], [8.955, 0.063, 15.499], [6.565, 10.144, 14.16], [4.109, 9.435, 14.723], [2.368, 7.284, 16.576], [-0.042, 3.357, 13.321], [1.845, 2.982, 12.896], [4.405, 8.577, 19.244], [8.405, 9.709, 17.988], [5.878, 8.326, 14.639], [9.316, 8.367, 19.151], [0.008, 8.062, 9.895], [2.289, 4.657, 12.09], [4.712, 1.984, 12.803], [0.56, 6.894, 13.661], [1.011, -0.259, 16.852], [8.34, 1.224, 14.09], [4.972, 0.867, 14.413], [3.666, 9.486, 17.611], [-0.148, 6.742, 19.744], [2.381, 5.894, 13.941], [3.654, 3.556, 15.414], [0.283, 9.763, 19.511]]}, "run_times": ["melt and quench of 2 cells with the learned potential PET-MAD, 64 runs (166 atoms): 2,126 to 6,181 s each on 4 vCPUs (AMD EPYC, Intel Xeon).", "r²SCAN relaxation, 127 runs (166 atoms): 137 to 1,280 s each on 16 vCPUs (AMD EPYC, Intel Xeon).", "HSE06 single point, 4 runs (166 atoms): 487 to 764 s each on 16 vCPUs (AMD EPYC, Intel Xeon)."]}